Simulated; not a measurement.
{"formula": "Sr3Ir4Sn13", "space_group": "Pm-3n", "property": "electric field gradients and quadrupole couplings", "method": {"name": "r²SCAN", "program": "dft", "known_error": "These runs use's own PAW data, which differ from the ground state's."}, "notes": ["The gradients are for atoms at rest. Vzz is the tensor's principal value of largest size. A coupling is the size of eQVzz/h, for the isotope's tabulated quadrupole moment Q (Stone, IAEA, INDC(NDS)-0833, 2021). A site's number counts its element's sites in the structure's order.", "Spin–orbit coupling is left out, which can move the gradients at and beside Ir and Sn. In our tests it moved some heavy elements' by next to nothing, and Bi's in Bi₂Se₃ by over half."], "caution": "Some of these results are doubtful; see the notes after them.", "structure": {"cell": {"a": 9.872}, "sites": [["Sr", "6c", 0.25, 0, 0.5], ["Ir", "8e", 0.25, 0.25, 0.25], ["Sn", "2a", 0, 0, 0], ["Sn", "24k", 0, 0.1524, 0.2989]], "relaxed_in": "r²SCAN", "starting_structure": "a calculated one from the Materials Project"}, "values": {"sites": {"Sr": {"Vzz_1e21_V_per_m2": 5.23, "asymmetry": 0.0, "isotope": "87Sr", "quadrupole_coupling_size_MHz": 38.6, "highest_NQR_line_MHz": 6.43}, "Ir": {"Vzz_1e21_V_per_m2": 5.99, "asymmetry": 0.0, "Vzz_axis": "along ⟨111⟩", "isotope": "191Ir", "quadrupole_coupling_size_MHz": 118, "highest_NQR_line_MHz": 59.1}, "Sn1": {"Vzz_1e21_V_per_m2": 0.0}, "Sn2": {"Vzz_1e21_V_per_m2": 26.5, "asymmetry": 0.63}}}, "ground_state": {"method": "r²SCAN", "program": "dft", "energy_above_hull_meV_per_atom": 0, "magnetic_order": "none"}, "notes_on_the_results": {"notes": ["Among the atoms of Ir, Vzz lies along 4 different directions.", "By Löwdin's projections in the DFT code, Ir's d orbitals hold 8.20 electrons, and dxy + dx²−y² − (dxz + dyz)/2 − dz² is +0.13, with z along the axis of Vzz. These counts move charge from anions to cations, so they compare only between sites with like neighbours, and to about 0.03 electron. A positive imbalance makes Vzz more positive, but uneven p orbitals, which aren't counted, often outweigh it.", "The gradient at Ir is less sure than the known error says.", "At Sr and Sn2, a coarser mesh of k-points may change the gradient by up to a quarter, or by 0.04 × 10²¹ V/m² where it is small."]}, "run_times": {"this_property": ["r²SCAN single point with electric field gradients (40 atoms, 108 k-points): 4.0 min on 4 vCPUs (Intel Xeon).", "r²SCAN single point with electric field gradients on a coarser k-mesh as a check (40 atoms, 54 k-points): 48 s on 4 vCPUs (Intel Xeon).", "r²SCAN single point (40 atoms, 5×5×5 k-mesh): 35 s on 16 vCPUs (AMD EPYC).", "Together these used 29 vCPU-minutes."]}}